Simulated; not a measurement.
{"formula": "Ag7Zr6F31", "space_group": "R-3", "property": "electronic permittivity and Born charges", "method": {"name": "HSE06 perturbation theory, with the ions held, on the structure from r²SCAN", "program": "dft", "known_error": "In our tests of HSE06 on 19 crystals without moments, the electronic permittivity was typically 2% from the measured one, and at worst 35% too low."}, "notes": ["The indices and the reflectance, at normal incidence, hold well below the gap and above the vibrations, and the polarisability is by Clausius and Mossotti's relation. A single permittivity is a mean over directions, and the single index and the reflectance follow from the mean electronic permittivity. The principal indices are listed lowest first, and the birefringence is their spread.", "Tensors have x along a and y in the plane of a and b, and a Born tensor is that of the atom at its site's listed position, with a row for each direction of the field. An element's sites are numbered in the structure's order.", "The remaining notes are on the crystal's structure and ground state.", "r²SCAN puts Cu's and Ag's filled d levels too high, so such a compound's gap is typically 1 to 2 eV too narrow, and can close."], "caution": "Some of these results are doubtful; see the notes after them.", "values": {"electronic_permittivity": 2.74, "refractive_index": 1.66, "principal_refractive_indices": [1.653, 1.653, 1.661], "birefringence": 0.008, "reflectance_below_the_gap": 0.061, "electronic_polarisability_Å3_per_formula_unit": 48.1, "electronic_permittivity_tensor": [[2.73, 0, 0], [0, 2.73, 0], [0, 0, 2.76]], "born_charges_e": [{"site": "Ag1", "mean": 1.44, "tensor": [[1.43, 0, 0], [0, 1.43, 0], [0, 0, 1.44]]}, {"site": "Ag2", "mean": 1.43, "tensor": [[1.4, -0.09, -0.08], [-0.08, 1.45, 0.04], [-0.09, 0.09, 1.45]]}, {"site": "Zr", "mean": 5.07, "tensor": [[5.13, -0.04, -0.07], [-0.08, 5.01, 0.19], [-0.04, 0.19, 5.06]]}, {"site": "F1", "mean": -1.26, "tensor": [[-1.25, -0.01, 0], [0.01, -1.25, 0], [0, 0, -1.26]]}, {"site": "F2", "mean": -1.3, "tensor": [[-1.42, -0.47, 0.09], [-0.42, -1.52, -0.08], [0.06, -0.1, -0.95]]}, {"site": "F3", "mean": -1.33, "tensor": [[-1.6, -0.83, -0.04], [-0.8, -1.64, 0.05], [-0.03, 0.03, -0.76]]}, {"site": "F4", "mean": -1.28, "tensor": [[-1.76, -0.2, 0.28], [-0.27, -1.06, 0.09], [0.26, 0.08, -1.03]]}, {"site": "F5", "mean": -1.32, "tensor": [[-1.23, -0.11, 0.7], [-0.12, -0.9, 0.25], [0.75, 0.25, -1.85]]}, {"site": "F6", "mean": -1.29, "tensor": [[-0.99, 0.02, 0.06], [0.04, -0.93, 0.02], [-0.05, 0.09, -1.96]]}]}, "structure": {"cell": {"a": 13.959, "c": 9.751}, "sites": [["Ag", "3a", 0, 0, 0], ["Ag", "18f", 0.0287, 0.4453, 0.6568], ["Zr", "18f", 0.0541, 0.8661, 0.3292], ["F", "3b", 0, 0, 0.5], ["F", "18f", 0.0229, 0.4475, 0.9261], ["F", "18f", 0.0363, 0.9108, 0.7174], ["F", "18f", 0.0413, 0.429, 0.4032], ["F", "18f", 0.048, 0.2104, 0.4976], ["F", "18f", 0.0547, 0.8752, 0.1175]], "relaxed_in": "r²SCAN", "starting_structure": "a measured one from the Crystallography Open Database"}, "ground_state": {"method": "r²SCAN", "program": "dft", "energy_above_hull_meV_per_atom": 0, "magnetic_order": "none"}, "notes_on_the_results": {"notes": ["The structure's stability wasn't tested in HSE06. In r²SCAN a vibration at Γ is imaginary, at 114i cm⁻¹."]}, "run_times": {"this_property": ["HSE06 single point (44 atoms, 2×2×2 k-mesh): 29 s on 16 vCPUs (AMD EPYC).", "HSE06 DFPT permittivity and Born charges with their ground state (44 atoms, 2×2×2 k-mesh, further k-points of its own for the field's response): 98 s on 32 vCPUs (AMD EPYC).", "Together these used 60 vCPU-minutes."]}}